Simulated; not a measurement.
{"formula": "Sr4AlNbO8", "space_group": "P2_1/c", "property": "point defect", "of": {"defect": "F on O's site", "site": ["O", "4e", 0.1604, 0.699, 0.0219]}, "method": {"name": "r²SCAN supercell at one k-point, searched from several starting structures in PBEsol, relaxed in VASP, given its energies by single points in our DFT code, corrected for its size, and set against HSE06's band edges", "program": "VASP 6.6.1 for the supercells' structures, with our DFT code for their energies, our DFT code for the band edges and the permittivity, and pydefect 0.10.1 for the correction", "known_error": "Twenty donors' levels were 0.15 eV from measured ones on average, but the seven deeper than 0.1 eV were 0.4 off and the worst 1.4; formation energies were 0.5 eV off for Schottky and Frenkel pairs, nearly all in halides, and a like calculation of neutral oxygen vacancies was 0.8 eV off. All those tests but the oxygen vacancies' had VASP's energies for the supercells, and not our DFT code's. The cells weren't relaxed again in our DFT code, which would usually change the energies only slightly."}, "notes": ["Only the nearest neighbours are listed, so longer bonds may be left out. In such a compound of Nb, HSE06's gap may be too wide as well as too narrow, and the levels' depths err with it. The edges' error also passes into the formation energies of charged states, and of those with a shallow or localised carrier.", "The remaining notes are on the crystal's structure and ground state.", "In a wide-gap oxide of Ti, V, Nb, Ta, Mo or W, the gap in r²SCAN is typically 0 to 15% below the measured edge of absorption, by our tests."], "caution": "Some of these results are doubtful; see the notes after them.", "values": {"host_band_gap_eV": 4.61, "stable_charges": [1, 0], "further_charges_may_be_stable": true, "transition_levels": [{"charges": "+1/0", "above_valence_band_eV": null, "below_conduction_band_eV": null}], "formation_energy_with_fermi_level_at_valence_band_top_eV": {"+1": -2.98, "0": null}, "formation_energy_with_fermi_level_in_mid_gap_eV": -0.68, "growth_for_these_energies": {"favours_the_defect": "most", "chemical_potentials_from_elements_at_0_K_eV": {"F": -5.81, "O": -4.85}, "in_equilibrium_with": ["elemental Nb", "solid SrO from the Materials Project", "solid Sr₂AlNbO₆ from the Materials Project", "solid SrF₂ from the Materials Project", "solid Sr₃AlO₄F from the Materials Project"]}, "unpaired_electrons": {"+1": 0, "0": 1}}, "structure": {"cell": {"a": 7.175, "b": 5.821, "c": 19.715, "beta": 97.55}, "sites": [["Sr", "4e", 0.0019, 0.2499, 0.3651], ["Sr", "4e", 0.2115, 0.2205, 0.5463], ["Sr", "4e", 0.3611, 0.7162, 0.7906], ["Sr", "4e", 0.4738, 0.7516, 0.0966], ["Al", "4e", 0.2321, 0.7163, 0.4428], ["Nb", "4e", 0.1609, 0.2406, 0.7111], ["O", "4e", 0.0026, 0.5108, 0.7442], ["O", "4e", 0.049, 0.7099, 0.8747], ["O", "4e", 0.1604, 0.699, 0.0219], ["O", "4e", 0.2526, 0.0844, 0.9431], ["O", "4e", 0.2885, 0.0333, 0.1617], ["O", "4e", 0.2964, 0.5097, 0.1786], ["O", "4e", 0.3212, 0.2239, 0.2948], ["O", "4e", 0.439, 0.6589, 0.9216]], "relaxed_in": "r²SCAN", "starting_structure": "a calculated one from the Materials Project"}, "ground_state": {"method": "r²SCAN", "program": "our DFT code", "energy_above_hull_meV_per_atom": 5, "magnetic_order": "none"}, "notes_on_the_results": {"notes": ["Charges from +1 to −1 were calculated, in a supercell of 112 atoms whose images lie 9.2 Å apart. There, at one mean-value k-point, away from Γ, VASP relaxed eleven defect structures with PBEsol, and then, with r²SCAN, the best at each charge that the defect held. A relaxation stops, often at its first step in the second functional, once it is predicted to gain under 4 meV more in the first or 8 meV in the second, and that gain is counted. One that runs out of steps may have up to 50 meV left. The size correction (after Kumagai and Oba) uses a static permittivity of 16 to 43 by axis. Of three sites it is on the one that is lowest at a charge of +1, by 0.06 and 0.32 eV in PBEsol. Its other charges were started only there, and on another site its levels may differ. Of the eight sites that O has, only three were calculated.", "Aligned by the mean electrostatic potential, HSE06's valence-band top lies 0.76 eV below r²SCAN's, and its conduction-band bottom 0.30 eV above r²SCAN's, whose gap is 3.54 eV with the supercell's settings. Unless it is said below, a deep level stays put while those edges move, so its depth changes by that edge's shift.", "The formation energies and levels are from single points in our DFT code with r²SCAN, at the same k-point, on the structures that VASP relaxed: the perfect cell's and the defect's at a charge of +1, and also as the trapped electron distorts it. The elements' energies are our DFT code's too, as the chemical potentials are. The structures, the spins, the orbitals that decide which states count and the relaxation that follows a capture are VASP's. So are r²SCAN's own gap and band edges above.", "It isn't known whether the defect can turn negative.", "At a charge of +1, it has 1 Al at 1.82 Å and 2 Sr at 2.57 Å, where O had 1 Al at 1.77 Å and 3 Sr at 2.51 to 2.66 Å (of which 1 Sr is now 2.99 Å away), and lies 0.3 Å off the site. At a charge of 0 the defect has the localised electron. 35% of its orbital is on one Nb, with 47% in all on three more Nb, up to 5.8 Å away. The first Nb's 6 bonds to O, of 1.91 to 2.14 Å, change by between −0.01 and +0.05 Å.", "These energies put the crystal 5 meV per atom above its competing phases of other formulas, which is within the functional's error, so it is taken as level with them, which narrows the chemical potentials' range or fixes them.", "The following capture's numbers are only for information, and aren't settled, since the energy of one of its two charges isn't. At a charge of 0 the defect can capture a hole from the valence-band top, which frees 4.05 eV. The atoms then move, by 2.3 amu^½ Å in mass-weighted distance, and give 0.59 eV to phonons, so the emission peaks at 3.46 eV. Of that relaxation, 0.24 eV is the correction for the cell's size, mostly for the ions' polarisation beyond it. The motion and its forces are only those within the cell. By the forces that set off that motion, the phonons' mean energy is 67 meV, and so the Huang–Rhys factor is 8.9. That makes the band 0.47 eV wide at half its height in the cold, and 0.51 eV at 300 K. The two states' parabolas cross 5.0 eV up, which is the classical barrier to capture without light. Any error in HSE06's gap passes into these energies.", "At a charge of −1 the extra electrons spread widely from each of the search's usual starting structures that settled in PBEsol, whose conduction band lies too low. So three distorted starting structures were relaxed again at a k-point where that band lies 0.32 eV higher. None gave a settled structure with those electrons localised in the gap. A DX centre isn't ruled out.", "At a charge of 0 the electron is loosely trapped. In our tests such ones came out up to 1.1 eV deeper than in HSE06, so that charge's energy and levels aren't settled.", "These numbers aren't settled, and are only for information. With the Fermi level at the valence-band top, the formation energy came out at 1.07 eV at a charge of 0. A localised carrier's energy is from an orbital of the distorted cell without it, and moves with its band edge from r²SCAN to HSE06. Counted from the valence-band top, the runs put the level (+1/0) at 4.05 eV.", "F₂ and O₂ are taken as no richer than at 1000 K and 1 bar, and all else is at 0 K. With the Fermi level less than 2.98 eV above the valence-band top its energy is below zero, so it would form until it had pushed the Fermi level back."]}, "run_times": {"this_property": ["Our DFT code, r²SCAN single point (56 atoms, 12 k-points): 9 s on 16 vCPUs (AMD EPYC).", "Our DFT code, HSE06 single point with band energies (56 atoms, 8 k-points, bands at 1 k-point): 3.5 min on 32 vCPUs (Intel Xeon).", "Our DFT code, r²SCAN single point with band energies (56 atoms, 24 k-points, bands at 4 k-points): 17 s on 16 vCPUs (AMD EPYC).", "Our DFT code, r²SCAN DFPT Γ-point phonons, permittivity and Born charges with their ground state (56 atoms, 12 k-points, further k-points of its own for the field's response): 4.1 min on 16 vCPUs (AMD EPYC).", "pydefect, finite-size charge corrections, 15 runs: 2 to 7 s each on 4 vCPUs, summing to 45 s.", "Our DFT code, r²SCAN single point, 3 runs (112 atoms, 1 k-point): from 19 s to 69 s (charged cell) on 4 vCPUs (Intel Xeon), summing to 2.5 min.", "Our DFT code, r²SCAN single point with band energies (56 atoms, 24 k-points, bands at 12 k-points): 3.4 min on 4 vCPUs (Intel Xeon).", "Its runs, timed or not, include those on the perfect crystal, and any on an element, but not those behind its hull of competing phases."]}}